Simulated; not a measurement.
{"formula": "CaEu2I6", "space_group": "P-31m", "property": "electric field gradients and quadrupole couplings", "method": {"name": "r²SCAN+rVV10", "program": "dft", "known_error": "In our tests on 74 crystals, none a known magnet or with a U, 83 quadrupole couplings lay typically 10% from the measured ones, but small ones can be far off, and in four salts with nearly degenerate d orbitals Fe's Mössbauer splittings were mostly 1.6 to 3 times too large."}, "notes": ["The gradients are for atoms at rest. Vzz is the tensor's principal value of largest size. A coupling is the size of eQVzz/h, for the isotope's tabulated quadrupole moment Q (Stone, IAEA, INDC(NDS)-0833, 2021).", "Spin–orbit coupling is left out, which can move the gradients at and beside Eu and I. In our tests it moved some heavy elements' by next to nothing, and Bi's in Bi₂Se₃ by over half.", "We haven't compared a gradient at Eu with measurement, so the known error doesn't cover it.", "The gradients are those of the magnetic state, whose order, uneven filling of the orbitals or slight distortion can give a site a gradient or an asymmetry that the structure's symmetry forbids. Where it makes a site's atoms differ, the largest is given. An NQR line leaves out the hyperfine field of that order, which would split it.", "The remaining notes are on the crystal's structure and ground state.", "r²SCAN can make the volume of a compound of divalent Eu 5% too small.", "r²SCAN puts europium's filled 4f states too high, so the real gap may be much wider than r²SCAN's.", "With spin–orbit coupling a gap in r²SCAN+rVV10 is usually too narrow, so it needn't be nearer the real one than the gap without.", "r²SCAN+rVV10 can choose the wrong magnetic order, or give one to a crystal that really has none."], "caution": "Some of these results are doubtful; see the notes after them.", "structure": {"cell": {"a": 7.933, "c": 7.059}, "sites": [["Ca", "1a", 0, 0, 0], ["Eu", "2d", "1/3", "2/3", 0.5], ["I", "6k", 0.3327, 0, 0.2398]], "relaxed_in": "r²SCAN+rVV10", "starting_structure": "a calculated one from the Alexandria database"}, "values": {"sites": {"Ca": {"Vzz_1e21_V_per_m2": 0.25, "asymmetry": 0.0, "isotope": "43Ca", "quadrupole_coupling_size_MHz": 0.242, "highest_NQR_line_MHz": 0.052}, "Eu": {"Vzz_1e21_V_per_m2": -0.21, "asymmetry": 0.0, "isotope": "151Eu", "quadrupole_coupling_size_MHz": 4.61, "highest_NQR_line_MHz": 1.38}, "I": {"Vzz_1e21_V_per_m2": 15.2, "asymmetry": 0.98, "isotope": "127I", "quadrupole_coupling_size_MHz": 253, "highest_NQR_line_MHz": 67.3}}}, "ground_state": {"method": "r²SCAN+rVV10", "program": "dft", "energy_above_hull_meV_per_atom": 45, "magnetic_order": "ferromagnetic", "kind_of_order_is_decided_in_this_method": false}, "notes_on_the_results": {"notes": ["By Löwdin's projections, I's p orbital along the axis of Vzz holds 1.74 electrons, and the two across it 1.82 each on average. These counts move charge from anions to cations, so they compare only between sites with like neighbours, and to about 0.03 electron. In our tests an imbalance of under 0.2 electron followed the gradient poorly.", "Where the asymmetry is near 1, Vzz's sign and axis say little.", "The remaining notes are on the crystal's structure and ground state.", "Another structure of this formula, one built by analogy in space group P2_1/c, lies 31 meV per atom below the crystal.", "The magnetic order is undecided, since the lowest states are too close to rank with confidence.", "The gap depends on the order: in r²SCAN+rVV10 and on the same k-points, another state, with opposed spins and no net moment, has a gap that is 0.11 eV wider."]}, "run_times": {"this_property": ["r²SCAN+rVV10 single point with electric field gradients (9 atoms, 150 k-points, spin-polarised): 60 s on 16 vCPUs (Intel Xeon).", "r²SCAN+rVV10 single point (9 atoms, 150 k-points, spin-polarised): 40 s on 16 vCPUs (Intel Xeon).", "Together these used 27 vCPU-minutes."]}}